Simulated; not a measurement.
{"formula": "C18H18Cu3N18Na2O6", "space_group": "P-1", "property": "band gap and magnetic moments under pressure", "method": {"name": "r²SCAN+rVV10, from cells of slightly less and more volume with the shape and atoms relaxed, at 0 K", "program": "dft", "known_error": "In our tests of r²SCAN on nine mostly stiff crystals without moments, the gap's dE/d ln V was on average 1.0 eV from the measured one and its dE/dP 7 meV per GPa, though a soft crystal's error per GPa can be many times that, and those tests say nothing of a magnet's slopes."}, "notes": ["Its molecules, chains or layers are only weakly bound to one another, so the modulus, and any slope per GPa, is rough.", "The remaining notes are on the crystal's structure and ground state.", "r²SCAN makes azides too stable beside N₂. So an azide can seem stable though the real one would release energy by giving off N₂.", "Without a U, the gap in r²SCAN+rVV10 of a compound with moments on an open d shell can be several times too narrow.", "r²SCAN+rVV10 can choose the wrong magnetic order, or give one to a crystal that really has none."], "caution": "Some of these results are doubtful; see the notes after them.", "values": {"gap_slope_with_pressure_meV_per_GPa": -19.6, "gap_slope_with_log_volume_eV": 0.26, "least_direct_gap_slope_with_log_volume_eV": 0.51, "log_moment_slope_with_log_volume": 0.03, "hydrostatic_bulk_modulus_GPa": 13.3}, "structure": {"cell": {"a": 8.945, "b": 9.205, "c": 10.497, "alpha": 62.95, "beta": 69.78, "gamma": 66.97}, "sites": [["Na", "2i", 0.3253, 0.8979, 0.1411], ["Cu", "1a", 0, 0, 0], ["Cu", "2i", 0.0485, 0.549, 0.102], ["C", "2i", 0.0352, 0.1408, 0.3088], ["C", "2i", 0.0409, 0.8764, 0.7811], ["C", "2i", 0.0508, 0.7522, 0.615], ["C", "2i", 0.2095, 0.7809, 0.7881], ["C", "2i", 0.2182, 0.6589, 0.623], ["C", "2i", 0.2912, 0.0529, 0.3876], ["C", "2i", 0.2954, 0.7887, 0.8753], ["C", "2i", 0.2959, 0.6734, 0.7066], ["C", "2i", 0.4634, 0.9392, 0.3566], ["O", "2i", 0.05, 0.0237, 0.1486], ["O", "2i", 0.1962, 0.0467, 0.3047], ["O", "2i", 0.2387, 0.8721, 0.9569], ["N", "2i", 0.0638, 0.2658, 0.8294], ["N", "2i", 0.1028, 0.2891, 0.7011], ["N", "2i", 0.1403, 0.3969, 0.9893], ["N", "2i", 0.1448, 0.3028, 0.5805], ["N", "2i", 0.2509, 0.4704, 0.1722], ["N", "2i", 0.2697, 0.2919, 0.9815], ["N", "2i", 0.272, 0.5453, 0.2294], ["N", "2i", 0.2992, 0.6136, 0.2844], ["N", "2i", 0.3937, 0.1886, 0.9734], ["H", "2i", 0.0086, 0.2614, 0.4517], ["H", "2i", 0.2324, 0.0083, 0.5035], ["H", "2i", 0.283, 0.577, 0.5607], ["H", "2i", 0.2904, 0.1845, 0.3527], ["H", "2i", 0.4266, 0.7134, 0.8698], ["H", "2i", 0.4241, 0.6017, 0.7131], ["H", "2i", 0.4611, 0.8086, 0.3916], ["H", "2i", 0.4558, 0.0639, 0.5841], ["H", "2i", 0.4806, 0.0152, 0.7598]], "relaxed_in": "r²SCAN+rVV10", "starting_structure": "a measured one from the Crystallography Open Database"}, "ground_state": {"method": "r²SCAN+rVV10", "program": "dft", "energy_above_hull_meV_per_atom": 374, "band_gap_eV": 0.97, "magnetic_order": "ferromagnetic", "kind_of_order_is_decided_in_this_method": false}, "notes_on_the_results": {"notes": ["With 2% less and more volume (steps of 0.02 in ln V), and the shape and atoms relaxed, in the same magnetic order, the pressure changes by +0.29 and −0.24 GPa, which is a bulk modulus of 13.3 GPa. Each 1% of volume changes a by 0.41%, b by 0.20% and c by 0.30%, and the angles too.", "The r²SCAN+rVV10 gap changes by −6 meV when squeezed and by +5 meV when stretched, so dE/d ln V is 0.26 eV and dE/dP is −19.6 meV per GPa.", "The least direct gap changes by −11 meV when squeezed and by +10 meV when stretched, so its dE/d ln V is 0.51 eV and its dE/dP is −38.5 meV per GPa.", "The integral of the spin density's size, which is 0.06 μB per atom, changes by −0.07% when squeezed and by +0.06% when stretched, so d ln m/d ln V is 0.03. The net moment doesn't change.", "A slope of under 1 eV in the volume is within the method's error, so even its sign is unsure.", "The remaining notes are on the crystal's structure and ground state.", "Its volume ends 6% smaller than in the measured structure from which it began. The calculation leaves out thermal and zero-point expansion.", "The magnetic order is undecided, since the lowest states are too close to rank with confidence."]}, "run_times": {"this_property": ["r²SCAN+rVV10 relaxation in a fixed cell, 11 runs (65 atoms, 64 k-points, spin-polarised): from 2.0 min (4 steps) to 17 min (10 steps) on 16 vCPUs, summing to 61 min.", "r²SCAN+rVV10 single point with band energies, 3 runs (65 atoms, 64 k-points, bands at 66 k-points, spin-polarised): 62 s to 3.2 min each on 16 vCPUs, summing to 5.8 min.", "Together these used 18 vCPU-hours."]}}